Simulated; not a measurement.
{"formula": "Sr2BN2Br", "space_group": "R-3m", "property": "Bader charges", "method": {"name": "r²SCAN, with Bader's analysis of the density", "program": "our DFT code", "known_error": "In our tests on over 100 crystals, our DFT code's and VASP's mean charges of an element differed by 0.01 e in the median, and by about 0.3 e at most, in perchlorates, where our DFT code's match a calculation with all the electrons."}, "notes": ["A Bader charge is not an oxidation state: in a salt it's usually smaller, and in an alloy it also counts how the atoms share the space.", "Our own script averages the atoms' charges, and gives any maximum of the density on a bond between two like atoms of a non-metal or metalloid to those atoms.", "The remaining notes are on the crystal's structure and ground state.", "The gap in r²SCAN is typically 20 to 30% too narrow, by our tests."], "structure": {"cell": {"a": 4.121, "c": 26.585}, "sites": [["Sr", "6c", 0, 0, 0.252], ["B", "3a", 0, 0, 0], ["N", "6c", 0, 0, 0.0505], ["Br", "3b", 0, 0, 0.5]], "relaxed_in": "r²SCAN", "starting_structure": "a calculated one from the Materials Project"}, "values": {"mean_charges_e": {"Sr": 1.57, "B": 2.11, "N": -2.21, "Br": -0.83}, "mean_basin_volumes_Å3": {"Sr": 19.2, "B": 4.2, "N": 24.7, "Br": 38.4}}, "ground_state": {"method": "r²SCAN", "program": "our DFT code", "energy_above_hull_meV_per_atom": 0, "magnetic_order": "none"}, "run_times": {"this_property": ["Our DFT code, r²SCAN single point with Bader charges (6 atoms, 392 k-points): 4 s on 4 vCPUs (AMD EPYC)."]}}